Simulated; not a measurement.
{"reaction": "[Sn(C₆H₅O₂)(H₂O)₂]⁺ ⇌ [Sn(C₆H₄O₂)(H₂O)₂] + H⁺", "what": "Loss of a proton from Sn(II) with 1 × catecholate, at a net charge of +1", "ligand": {"name": "catecholate", "as_a_neutral_molecule": "C₆H₆O₂", "SMILES_without_its_movable_protons,_and_with_its_donors_numbered": "[O-:1]c1ccccc1[O-:2]"}, "about": "An equilibrium in water at 25 °C and infinite dilution, of the sort that decides what wet etches, cleans and polishes dissolve and keep in solution. A complex here has one central atom, and is given in its lowest form found, with whatever number of bound waters that has. Ions and ligands are crossed to fill series, so many of these species would really precipitate, polymerise or react further, or form too slowly to be seen, and none of that is considered.", "series": ["Loss of a proton from M(II) with 1 × catecholate, at a net charge of +1", "Loss of a proton from Sn(II) with 1 × L, at a net charge of +1", "Loss of a proton from Sn(II) with n × catecholate, at a net charge of +3 − 2n", "Loss of a proton from Sn(II) with 1 × catecholate, at a net charge of q"], "method": {"solvent": "There are two models of the water, both inside a continuum. The fuller one gives each solute 12 explicit outer waters, beyond any that are bound to its centre. The other has no outer waters. The continuum has no hydrogen bonds, and hydrates small or highly charged ions too weakly, so without outer waters a reaction that neutralises charge is often too favourable by many powers of ten.", "structures": "The learned potential OrbMol-v2, with a cheap continuum and corrections from DFT, searched the number of bound waters, the donors, the protons' places, the shape and the conformation. The lowest forms were then relaxed in B3LYP-D4 by PySCF, in C-PCM water with SMD's radii, with def2-SVP on H to F, def2-TZVP on heavier atoms (less the main groups' f functions), and diffuse functions on N, chalcogens and halogens. They were ranked by their free energy in ωB97M-V, the main method, less 8 kJ/mol for each bound water, which is our estimate of its gain from outer waters. The lowest was given outer waters, as were any close second and any likely form with one or two more bound waters, which may last only among outer ones. The lowest of those was then taken, by that method and the potential's vibrations, or by DFT's own where those were in doubt. It's used in every method. The model with no outer waters uses the form from which that cluster was begun, which needn't be its own lowest. Except under its clusters, a species is described below as it is with no outer waters.", "outer_waters": "The learned potential searched about 250 arrangements of the outer waters on that form, and B3LYP-D4 relaxed the whole of the likeliest cluster in which the solute keeps its protons and ligands. Its vibrations are from one-sided differences of DFT's forces, less the potential's estimate of their anharmonic error. A solute X has the chemical potential of X(H₂O)₁₂, less that of (H₂O)₁₂ at a twelfth of the liquid's concentration. One minimum so stands for the liquid's many arrangements. Bound waters may come off as it relaxes, which leaves more than 12 outer ones, and those further ones are subtracted at water's own chemical potential. The solute's conformation isn't searched again among the waters, so it may keep an inner hydrogen bond that they would really open. A free ligand, or an ion with only water's ligands, usually has the mean of two or three independent searches. Any CCSD(T) value with outer waters is ωB97M-V's, plus what CCSD(T) changes in the reaction without them, in which each proton is for this counted as H₃O⁺ less H₂O. There is none if a species has another form among the waters.", "free_energies": "All methods share the terms for nuclear motion: a rigid rotor with B3LYP-D4's unscaled harmonic vibrations, from differences of its forces, with Grimme's free-rotor entropy for modes under about 100 cm⁻¹. Small imaginary wavenumbers, which waters' nearly free turns often give, count as real. The terms include the spin's multiplicity and the symmetry number, which for a complex and its clusters is that of its donors on the nearest ideal polyhedron, halved if it's chiral and its ligand isn't. A linear complex has the whole molecule's, if that is larger. Other forms, conformers and orbital degeneracy aren't counted. Solutes are at 1 mol/L, and water is the pure liquid.", "energies": "Final energies are single points by PySCF, in the def2-TZVPD basis with density fitting, in SMD's continuum of water at 25 °C, with SMD18's radii for Br and I and at least 2 Å for each metal. Elements past Kr have def2's scalar-relativistic core potentials, and there is no other relativity, no spin–orbit coupling and no counterpoise correction. The second continuum is C-PCM, with 1.2 times the van der Waals radii (1.32 Å for H, and at least 2.4 Å for metals) and no surface tensions. The values in a vacuum are on the same structures. There most ions with two or more negative charges don't bind their last electrons, which only the basis holds in. CCSD(T) is a composite estimate of its basis limit in a vacuum, with ωB97M-V's solvation energy added: Hartree–Fock in quadruple zeta, MP2's correlation extrapolated from triple and quadruple zeta (both by PySCF), and Psi4's DLPNO-CCSD(T) less its local MP2 in triple zeta, with its normal cut-offs, but for a tight one on pairs and looser ones on triples. The bases are jun-cc-pV(n+d)Z for H, B to F and Al to Cl, cc-pwCVnZ for the d block, and aug-cc-pwCVnZ less its highest diffuse shell for the heavier p block, with core potentials from Cu on. The d block's outer cores and the heavier p block's d shells are correlated, and other cores are frozen. On 14 small reactions of ours, the local approximation was 0.014 eV (0.6% of their mean size) from canonical CCSD(T) on average, and at most 0.04 eV (3%), and bound every complex a little too weakly.", "water": "With outer waters, a water molecule's chemical potential is the step from (H₂O)₁₂ to (H₂O)₁₃, by the means of about 16 searches of each. Without them, it's that of one molecule in the continuum, at 55.34 mol/L.", "protons": "With outer waters, the proton's chemical potential is calculated, as the step from (H₂O)₁₂ to H⁺(H₂O)₁₂. Without them it isn't calculated: its hydration free energy is −1112.5 kJ/mol, which Tissandier and colleagues derived from measurements (as given by Kelly, Cramer and Truhlar, J. Phys. Chem. B 111, 408).", "properties": "Charges, spins and Wiberg's bond orders are of ωB97M-V's orbitals in SMD, in intrinsic atomic orbitals that are built on the free atoms' Hartree–Fock orbitals. The frontier levels are that calculation's too, where the lowest empty one is often a diffuse state, and the dipole is about the centre of mass.", "tests": "Of 464 species that were searched again with twice the starts, 13 came out over 14 kJ/mol lower with outer waters, which is 2.5 powers of ten in a constant, and 13 as much higher. The largest fall was 25 kJ/mol. Of 925 searches of outer waters on ions that had several, 1 ended over 25 kJ/mol above their middle one, or the lower of two. Such a stray is left out, but wouldn't be noticed in a complex with a ligand, which nearly always has only one. In 189 reactions with no outer waters, ωB97M-V/def2-QZVPPD was 2.9 kJ/mol from the main method on average (4.2% of their free energies' mean size). In 189 reactions with no outer waters, ωB97M-V by Psi4 was 0.9 kJ/mol from the main method on average (1.3% of their free energies' mean size).", "runs": "The runs below include those on rival forms, whose warnings needn't apply to the forms that are used."}, "results": [{"model": "with 12 outer waters", "equation": "[Sn(C₆H₅O₂)(H₂O)₂]⁺ ⇌ [Sn(C₆H₄O₂)(H₂O)₂] + H⁺", "known_error": "Against 183 pKa values of complexes and oxoacids that were measured, or follow from measured constants, ωB97M-V's values with 12 outer waters were 1.6 powers of ten off on average (26% of their mean size), with a mean error of −0.3. The other methods' average misses were: PBE0-D3(BJ) 2.2, r²SCAN-D4 2.6, CCSD(T) 2.1 (on 81). Between like-charged cases that differ only in the ion or the ligand, the 1548 changes were off by 55% of their measured mean size, and 90% of the 1221 of a power of ten or more had the right sign. Within one oxidation state, the 563 changes were off by 80% of their measured mean size, and 85% of the 362 of a power of ten or more had the right sign. The check of ωB97M-V, whose marks were 2 powers of ten, 50% and 85%, was missed. For the 50 with this case's charges, the mean error was −0.1, with a standard deviation of 2.5. For the 5 with this ion, the mean error was −0.6, with a standard deviation of 1.8. Too few have this ligand to give an error for those.", "scatter": "Independent searches of one solute's outer waters scatter by about 6 kJ/mol, which here is a standard deviation of about 1.4 in the value.", "pKa": {"ωB97M-V": 1.9, "PBE0-D3(BJ)": 1.0, "r²SCAN-D4": 1.0, "CCSD(T)": 1.2}, "agreement": "The 4 methods agree in sign, and span 0.9, or 47% of ωB97M-V's value. They share the structures and the model of the water, whose errors aren't in that spread."}, {"model": "with no outer waters", "equation": "[Sn(C₆H₅O₂)(H₂O)₂]⁺ ⇌ [Sn(C₆H₄O₂)(H₂O)₂] + H⁺", "known_error": "Against 184 pKa values of complexes and oxoacids that were measured, or follow from measured constants, ωB97M-V's values with no outer waters were 3.7 powers of ten off on average (61% of their mean size), with a mean error of −1.6. The other methods' average misses were: PBE0-D3(BJ) 3.7, r²SCAN-D4 3.6, LC-ωPBE-D3(BJ) 3.8, CCSD(T) 4.3 (on 98). Between like-charged cases that differ only in the ion or the ligand, the 1583 changes were off by 91% of their measured mean size, and 87% of the 1256 of a power of ten or more had the right sign. Within one oxidation state, the 564 changes were off by 118% of their measured mean size, and 85% of the 363 of a power of ten or more had the right sign. The check of ωB97M-V, whose marks were 2 powers of ten, 50% and 85%, was missed. For the 50 with this case's charges, the mean error was −2.6, with a standard deviation of 3.1. For the 5 with this ion, the mean error was −3.4, with a standard deviation of 1.6. Too few have this ligand to give an error for those.", "pKa": {"ωB97M-V": -2.0, "PBE0-D3(BJ)": 0.2, "r²SCAN-D4": -1.3, "LC-ωPBE-D3(BJ)": 0.4, "CCSD(T)": -1.1}, "agreement": "The 5 methods differ in sign, and span 2.4, or 120% of ωB97M-V's value. They share the structures and the model of the water, whose errors aren't in that spread.", "in_another_continuum": {"ωB97M-V in C-PCM": -4.4}}], "free_energy's_parts_kJ_per_mol": {"ωB97M-V energy in a vacuum": 933.9, "ωB97M-V SMD solvation": 212.7, "the protons' cited hydration": -1112.5, "B3LYP-D4 nuclear motion, with spin and symmetry": -45.3, "total with no outer waters": -11.2, "ωB97M-V change to the model with outer waters": 22.4, "total with 12 outer waters": 11.1}, "species": [{"species": "[Sn(C₆H₅O₂)(H₂O)₂]⁺", "spin": "singlet", "coordination_number": 4, "shape": "distorted seesaw", "bonds_to_the_centre": [{"donor": "phenolic O of C₆H₅O₂", "B3LYP-D4_lengths_Å": [2.103], "ωB97M-V_bond_orders": [0.57]}, {"donor": "phenolic OH of C₆H₅O₂", "B3LYP-D4_lengths_Å": [2.52], "ωB97M-V_bond_orders": [0.21]}, {"donor": "H₂O", "B3LYP-D4_lengths_Å": [2.385, 2.426], "ωB97M-V_bond_orders": [0.3, 0.28]}], "ωB97M-V_charges_e": {"Sn": 1.21, "C₆H₅O₂": -0.53, "H₂O, on average": 0.16}, "the_ligands'_movable_protons_are_on": {"phenolic O, bound to the centre": 1}, "most_positive_proton": {"on": "O", "ωB97M-V_charge_e": 0.439, "B3LYP-D4_bond_length_Å": 0.973}, "ωB97M-V_levels_eV": {"highest filled": -8.183, "lowest empty": 0.478}, "ωB97M-V_dipole_D": 12.58, "ωB97M-V_SMD_solvation_energy_kJ_per_mol": -314.0, "CCSD_T1_diagnostic": 0.0134, "B3LYP-D4_zero_point_energy_kJ_per_mol": 382.2, "symmetry_number": 0.5, "searched": {"relaxations by the learned potential": 176, "constitutions ranked by DFT": 15, "forms that DFT began to relax": 9}, "other_forms": [{"form": "[Sn(C₆H₅O₂)(H₂O)₃]⁺", "spin": "singlet", "shape": "seesaw", "donors": {"phenolic O of C₆H₅O₂": 1, "H₂O": 3}, "the_ligands'_movable_protons_are_on": {"phenolic O": 1}, "free_energy_above_it_with_no_outer_waters_kJ_per_mol": {"ωB97M-V": 19.2, "PBE0-D3(BJ)": 18.5, "r²SCAN-D4": 17.3, "LC-ωPBE-D3(BJ)": 22.8}}, {"form": "[Sn(C₆H₅O₂)(H₂O)]⁺", "spin": "singlet", "shape": "trigonal pyramidal", "donors": {"phenolic O of C₆H₅O₂": 1, "phenolic OH of C₆H₅O₂": 1, "H₂O": 1}, "the_ligands'_movable_protons_are_on": {"phenolic O, bound to the centre": 1}, "free_energy_above_it_with_no_outer_waters_kJ_per_mol": {"ωB97M-V": 11.6, "PBE0-D3(BJ)": 11.7, "r²SCAN-D4": 16.5, "LC-ωPBE-D3(BJ)": 8.4}}], "B3LYP-D4_harmonic_wavenumbers_cm⁻¹": "18 53 65 96 101 114 122 130 188 205 208 225 254 303 402 414 466 466 518 537 573 579 595 619 751 762 795 869 876 956 1000 1046 1102 1146 1152 1228 1288 1298 1374 1486 1523 1568 1572 1634 1651 3178 3184 3193 3202 3722 3727 3761 3801 3807", "B3LYP-D4_atoms_Å": "Sn 0.000 0.000 0.000; O -0.105 1.934 0.820; C 0.623 2.981 0.389; C 0.527 4.245 0.988; C 1.301 5.314 0.524; C 2.185 5.138 -0.547; C 2.294 3.883 -1.160; C 1.518 2.827 -0.693; O 1.544 1.561 -1.236; H -0.165 4.373 1.825; H 1.211 6.292 1.004; H 2.790 5.972 -0.910; H 2.973 3.718 -2.000; O -0.811 -0.473 2.237; O 2.075 -0.236 1.151; H 2.183 1.460 -1.961; H -0.390 0.057 2.936; H -0.726 -1.399 2.522; H 2.290 -1.147 1.415; H 2.833 0.071 0.623", "forms_compared_with_outer_waters": {"about": "Each is from its own search, and as DFT left it. Their free energies are by ωB97M-V and the learned potential's vibrations, and are unsure by about 10 kJ/mol. ", "forms": [{"form": "[Sn(C₆H₅O₂)(H₂O)₂]⁺", "spin": "singlet", "shape": "seesaw", "donors": {"phenolic O of C₆H₅O₂": 1, "phenolic OH of C₆H₅O₂": 1, "H₂O": 2}, "the_ligands'_movable_protons_are_on": {"phenolic O, bound to the centre": 1}, "free_energy_kJ_per_mol": 0}, {"form": "[Sn(C₆H₅O₂)(H₂O)₃]⁺", "spin": "singlet", "shape": "seesaw", "donors": {"phenolic O of C₆H₅O₂": 1, "H₂O": 3}, "the_ligands'_movable_protons_are_on": {"phenolic O": 1}, "free_energy_kJ_per_mol": 18}]}, "its_clusters_with_outer_waters": [{"hydrogen_bonds_given_to_the_outer_waters": 5, "hydrogen_bonds_taken_from_them": 3, "ωB97M-V_charge_on_them_e": 0.3, "B3LYP-D4_bonds_to_the_centre_Å": {"phenolic O of C₆H₅O₂": [2.15], "phenolic OH of C₆H₅O₂": [2.47], "H₂O": [2.288, 2.439]}, "ωB97M-V_chemical_potential_less_that_with_no_outer_waters_kJ_per_mol": -25.0}], "the_first_cluster's_B3LYP-D4_atoms_Å": "Sn 0.000 0.000 0.000; O -0.124 1.998 0.785; C 0.699 2.980 0.357; C 0.734 4.235 0.979; C 1.639 5.214 0.551; C 2.519 4.951 -0.504; C 2.484 3.706 -1.148; C 1.577 2.736 -0.722; O 1.468 1.500 -1.303; H 0.053 4.427 1.811; H 1.656 6.185 1.051; H 3.228 5.712 -0.837; H 3.152 3.485 -1.983; O -1.115 -0.429 2.126; O 1.963 -0.298 1.136; H 2.309 1.191 -1.783; H -0.779 0.196 2.805; H -0.975 -1.338 2.496; H 1.926 -0.915 1.922; H 2.487 0.522 1.416; O -1.194 -1.502 5.698; H -1.221 -1.834 6.608; H -0.366 -0.961 5.619; O 1.052 -0.069 5.100; H 0.659 0.610 4.505; H 1.452 -0.727 4.486; O 3.565 0.538 -2.461; H 4.335 1.128 -2.438; H 3.773 -0.198 -1.828; O 2.347 3.061 3.899; H 2.691 2.593 4.694; H 1.423 2.730 3.811; O -0.688 -2.817 3.372; H -0.958 -2.544 4.283; H -1.142 -3.650 3.177; O 1.864 -1.943 3.224; H 2.581 -2.587 3.331; H 1.017 -2.453 3.238; O -0.131 1.850 3.475; H -0.173 2.012 2.497; H -0.968 2.200 3.867; O -3.225 -0.136 4.386; H -2.931 -0.284 3.471; H -2.556 -0.621 4.925; O -2.481 2.492 4.707; H -2.842 1.574 4.613; H -3.103 3.060 4.228; O 3.455 1.757 1.805; H 3.448 2.373 1.055; H 3.065 2.271 2.564; O 3.865 -1.401 -0.595; H 3.168 -1.090 0.027; H 3.563 -2.270 -0.901; O 3.087 1.494 6.104; H 2.400 0.844 5.813; H 3.934 1.042 5.970"}, {"species": "[Sn(C₆H₄O₂)(H₂O)₂]", "spin": "singlet", "coordination_number": 4, "shape": "distorted seesaw", "opposite_each_other": ["H₂O and H₂O"], "bonds_to_the_centre": [{"donor": "phenolic O of C₆H₄O₂", "B3LYP-D4_lengths_Å": [2.125, 2.127], "ωB97M-V_bond_orders": [0.55, 0.55]}, {"donor": "H₂O", "B3LYP-D4_lengths_Å": [2.628, 2.635], "ωB97M-V_bond_orders": [0.19, 0.19]}], "ωB97M-V_charges_e": {"Sn": 1.11, "C₆H₄O₂": -1.32, "H₂O, on average": 0.1}, "most_positive_proton": {"on": "O", "ωB97M-V_charge_e": 0.423, "B3LYP-D4_bond_length_Å": 0.971}, "ωB97M-V_levels_eV": {"highest filled": -7.614, "lowest empty": 0.785}, "ωB97M-V_dipole_D": 6.64, "ωB97M-V_SMD_solvation_energy_kJ_per_mol": -101.3, "CCSD_T1_diagnostic": 0.0144, "B3LYP-D4_zero_point_energy_kJ_per_mol": 349.9, "symmetry_number": 2, "searched": {"relaxations by the learned potential": 176, "constitutions ranked by DFT": 19, "forms that DFT began to relax": 9}, "other_forms": [{"form": "[Sn(C₆H₄O₂)(H₂O)]", "spin": "singlet", "shape": "trigonal pyramidal", "donors": {"phenolic O of C₆H₄O₂": 2, "H₂O": 1}, "free_energy_above_it_with_no_outer_waters_kJ_per_mol": {"ωB97M-V": -5.4, "PBE0-D3(BJ)": -6.8, "r²SCAN-D4": -4.6, "LC-ωPBE-D3(BJ)": -7.4}}, {"form": "[Sn(C₆H₄O₂)]", "spin": "singlet", "shape": "bent", "donors": {"phenolic O of C₆H₄O₂": 2}, "free_energy_above_it_with_no_outer_waters_kJ_per_mol": {"ωB97M-V": 11.1, "PBE0-D3(BJ)": 6.5, "r²SCAN-D4": 13.2, "LC-ωPBE-D3(BJ)": 8.1}}], "B3LYP-D4_harmonic_wavenumbers_cm⁻¹": "36 58 74 81 98 109 120 153 173 208 252 262 323 361 366 431 437 474 514 531 578 610 622 755 757 799 867 868 944 986 1042 1107 1143 1210 1273 1281 1357 1474 1504 1574 1575 1616 1628 3167 3174 3182 3192 3747 3748 3826 3827", "B3LYP-D4_atoms_Å": "Sn 0.000 0.000 0.000; O 1.969 -0.171 -0.780; C 2.922 -0.089 0.175; C 4.289 -0.172 -0.115; C 5.239 -0.081 0.913; C 4.825 0.094 2.237; C 3.458 0.178 2.542; C 2.500 0.089 1.525; O 1.172 0.166 1.767; H 4.600 -0.309 -1.155; H 6.304 -0.147 0.672; H 5.563 0.165 3.041; H 3.121 0.315 3.573; O 0.403 -2.573 0.348; O 0.612 2.551 -0.254; H 1.254 -2.700 0.800; H -0.255 -2.963 0.947; H 1.458 2.720 0.193; H -0.028 3.118 0.207", "forms_compared_with_outer_waters": {"about": "Each is from its own search, and as DFT left it. Their free energies are by ωB97M-V and the learned potential's vibrations, and are unsure by about 10 kJ/mol. ", "forms": [{"form": "[Sn(C₆H₄O₂)(H₂O)₂]", "spin": "singlet", "shape": "seesaw", "donors": {"phenolic O of C₆H₄O₂": 2, "H₂O": 2}, "free_energy_kJ_per_mol": 0}, {"form": "[Sn(C₆H₄O₂)(H₂O)]", "spin": "singlet", "shape": "trigonal pyramidal", "donors": {"phenolic O of C₆H₄O₂": 2, "H₂O": 1}, "free_energy_kJ_per_mol": 14}]}, "its_clusters_with_outer_waters": [{"hydrogen_bonds_given_to_the_outer_waters": 4, "hydrogen_bonds_taken_from_them": 5, "ωB97M-V_charge_on_them_e": -0.04, "B3LYP-D4_bonds_to_the_centre_Å": {"phenolic O of C₆H₄O₂": [2.163, 2.167], "H₂O": [2.502, 2.649]}, "ωB97M-V_chemical_potential_less_that_with_no_outer_waters_kJ_per_mol": -9.7}], "the_first_cluster's_B3LYP-D4_atoms_Å": "Sn 0.000 0.000 0.000; O 1.996 0.166 -0.815; C 2.964 0.265 0.131; C 4.322 0.346 -0.195; C 5.282 0.466 0.819; C 4.887 0.507 2.160; C 3.528 0.428 2.497; C 2.562 0.304 1.493; O 1.234 0.238 1.765; H 4.615 0.319 -1.247; H 6.341 0.529 0.555; H 5.634 0.603 2.952; H 3.205 0.462 3.540; O 0.718 -2.380 0.276; O 0.101 2.647 -0.053; H 0.569 -2.848 -0.585; H 0.125 -2.805 0.945; H 0.995 2.971 0.224; H -0.531 2.927 0.657; O 2.508 -1.693 -2.785; H 2.514 -1.150 -3.605; H 2.355 -1.035 -2.065; O 0.410 2.168 3.572; H 0.727 1.480 2.940; H 1.074 2.892 3.514; O 3.762 3.920 -1.760; H 3.234 3.229 -2.237; H 3.541 4.756 -2.196; O 2.569 0.136 -4.905; H 1.776 0.129 -5.462; H 2.417 0.860 -4.247; O 0.520 -1.422 3.794; H 0.798 -0.792 3.082; H 0.037 -0.879 4.434; O 2.233 1.944 -2.877; H 1.340 2.366 -2.916; H 2.163 1.303 -2.125; O 0.537 -3.446 -2.236; H 1.227 -2.808 -2.560; H -0.282 -3.185 -2.683; O -1.579 3.162 2.025; H -1.727 4.092 2.253; H -0.907 2.834 2.681; O -0.800 -3.311 2.350; H -0.415 -2.627 2.956; H -1.734 -3.069 2.254; O -0.287 3.055 -2.706; H -0.332 4.001 -2.909; H -0.233 3.002 -1.719; O 2.258 4.242 3.271; H 2.435 4.123 2.309; H 1.834 5.110 3.344; O 2.626 3.458 0.661; H 3.067 3.733 -0.185; H 3.008 2.586 0.859"}], "run_times": ["a search by a learned potential (OrbMol-v2, with a cheap continuum), with single points and forces by B3LYP-D4 in C-PCM water in PySCF, 2 runs (25 to 29 atoms): 480 to 664 s each on 8 vCPUs (Intel Xeon).", "relaxation of the likeliest forms by B3LYP-D4 in C-PCM water, in PySCF, 2 runs (22 to 29 atoms): 634 to 994 s each on 8 vCPUs (AMD EPYC).", "a search by a learned potential (OrbMol-v2, with a cheap continuum), with single points by B3LYP-D4 in C-PCM water in PySCF (3 atoms): 18 s on 8 vCPUs (AMD EPYC).", "relaxation of the likeliest forms by B3LYP-D4 in C-PCM water, in PySCF (3 atoms): 17 s on 4 vCPUs (AMD EPYC).", "vibrations by B3LYP-D4 in C-PCM water, in PySCF (3 atoms): 5 s on 4 vCPUs (AMD EPYC).", "def2-TZVPD single points in PySCF, in four functionals in SMD water, and in ωB97M-V also in C-PCM and a vacuum, 8 runs (3 to 23 atoms): 11 to 1,211 s each on 4 vCPUs (AMD EPYC, Intel Xeon).", "def2-TZVPD single points in PySCF, in four functionals in SMD water, and in ωB97M-V also in C-PCM and a vacuum (26 atoms): 747 s on 8 vCPUs (AMD EPYC).", "vibrations by B3LYP-D4 in C-PCM water, in PySCF, 6 runs (13 to 23 atoms): 145 to 550 s each on 16 vCPUs (AMD EPYC, Intel Xeon).", "a search for forms with more bound waters by a learned potential (OrbMol-v2, with a cheap continuum), with single points by B3LYP-D4 in C-PCM water in PySCF, 2 runs (22 to 26 atoms): 91 to 127 s each on 8 vCPUs (AMD EPYC, Intel Xeon).", "a search of outer waters by a learned potential (OrbMol-v2, with a cheap continuum), 5 runs (52 to 59 atoms): 863 to 1,120 s each on 32 vCPUs (AMD EPYC, Intel Xeon).", "relaxation with outer waters by B3LYP-D4 in C-PCM water, in PySCF, 5 runs (52 to 59 atoms): 781 to 1,336 s each on 16 vCPUs (AMD EPYC, Intel Xeon).", "def2-TZVPD single points in PySCF, in three functionals in SMD water, 5 runs (52 to 59 atoms): 805 to 1,035 s each on 32 vCPUs (AMD EPYC, Intel Xeon).", "vibrations with outer waters by B3LYP-D4 in C-PCM water, in PySCF, 4 runs (55 to 56 atoms): 2,660 to 3,197 s each on 32 vCPUs (AMD EPYC, Intel Xeon)."]}